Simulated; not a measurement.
{"defect": "interstitial Li", "place": "2.2 Å into the amorphous HfO₂ from interface 2, amorphous InGa₃Zn₂O₈ over amorphous HfO₂", "stack": "amorphous HfO₂ on amorphous InGa₃Zn₂O₈", "series": ["an interstitial at one place by the interface (at atom O125) in a stack of amorphous HfO₂ on amorphous InGa₃Zn₂O₈, by its element"], "model": "The clean cell has 260 atoms and is 11.0 × 11.0 Å in the plane. It repeats 14 Å of amorphous InGa₃Zn₂O₈ and 12 Å of amorphous HfO₂, with no vacuum. The periodic stack has 14 Å of amorphous InGa₃Zn₂O₈ and 12 Å of amorphous HfO₂, with two abrupt interfaces and no hydrogen. Both glasses were melted and quenched together, with walls to keep their cations from mixing, on the learned potential NEP89, and then annealed on the learned potential PET-MAD, while a restraint kept the layers from polarising along the normal. This one was chosen from 8 that r²SCAN relaxed, by their energies, gaps, built-in fields and odd coordinations. It was quenched as InGaZnO₄, and Ga then replaced half of the In, evenly in depth and on the sites with fewer neighbours. r²SCAN aged it by keeping whichever of 601 local disturbances lowered it, and relaxed its atoms and its period at a fixed area. The glass rearranged on that replacement, with atoms moving by up to 2.3 Å, so a site may have other neighbours than in the InGaZnO₄ stack. It is one model of many possible local structures.", "method": "Plane-wave PAW DFT in our DFT code, with waves that fade out about a cutoff of 510 eV and end at 561, the one k-point (¼, ¼, ¼) and 0.01 eV of Gaussian smearing. The meta-GGA r²SCAN and the screened hybrid HSE06 each relaxed all the atoms, at a fixed lattice. The learned potential PET-MAD, which knows no charge, relaxed 70 starts near this site and proposed 18 forms. Rough neutral single points, and then the relaxed states' orbitals, suggested which charges could be stable with the Fermi level between about -0.2 and 4.5 eV on HSE06's scale below. No charge past ±4 was tried, nor past ±2 in a cell that differs from the clean one only by an O atom or an added H. r²SCAN relaxed the likeliest forms, and some that were built by rule, with the charge +1 or 0. In each charge that it held, it also relaxed any new form among the lowest two that another learned potential found from those forms and 32 or more distortions. That search had two rounds, whose starts and forms are counted together, repeats included. The second had more and other distortions, and handed up to twice as many forms to r²SCAN. HSE06 relaxed the lowest of them and further starts, with the charge +1 or 0. Each charge's lowest state was then solved again, in every functional, with a free spin and a search for lower electronic states. A charge counts only if it stays at the defect. Its periodic images are removed by this study's own solution of Komsa and Pasquarello's model, with a Gaussian charge and a fitted dipole between layers of calculated permittivity, lined up at the far atoms. As a check, HSE06 relaxed each state again in a cell of twice the area, without that search. A layer's band edges are calculated apart, in the same functional on a k-mesh, and lined up by the potential at its inner atoms. They are the bulk material's, and lack a thin layer's confinement, though a monolayer's are those of the lone sheet. A crystal's have r²SCAN's shift from spin–orbit coupling, which nothing else has, and a glass's lie in the tails of its bands. No energy has vibrations or temperature.", "known_errors": "Against 10 measured levels of dangling bonds at Si and SiC under SiO₂, HSE06 was 0.58 eV off on average (28% of the gap). That failed our check, as it did no better between like cases than predicting no change. On Si its +1/0 levels were on average 0.31 eV too low (28%), and its 0/−1 levels 0.13 eV too high (12%). On SiC those of a C adatom over a second-layer C, which may not be the measured centre, were 2.01 eV too high (62%). Against 46 measured levels of main-group defects in bulk crystals, placed in the middle of such stacks' channels, HSE06 gave a value for 43, and was 0.13 eV off on average (7% of the gap). That missed our marks, but beat predicting no change between like cases. Against 24 measured levels of transition metals placed likewise, HSE06 was 0.18 eV off on average (13% of the gap). That passed our check. Against 9 measured levels in insulators, which are less surely assigned, HSE06 gave a value for 7, and was 0.54 eV off on average (8% of the insulator's calculated gap), mostly too low. That missed our marks, but beat predicting no change between like cases. Against 36 measured valence offsets at insulators, HSE06 was 0.73 eV off on average (36% of their size), mostly too low. That missed our marks, but beat predicting no change between like cases. HSE06's isotropic hyperfine couplings were a median of 22% from 9 measured ones. That missed our marks, but beat predicting no change between like cases. A 4×4 k-mesh moved r²SCAN's formation energies of seven defects by up to 0.03 eV (about 1%) in a stack on Si that is 12 Å wide, and a Si vacancy's by 0.18 eV (about 5%) in one of 11 Å. The search for forms had one round unless the method says two, and it can miss a lower one, above all in a glass. After one round, a harder search put some charge over 0.1 eV lower in r²SCAN in 18 of 70 random defects, by 0.55 eV on average (19% of those formation energies) and up to 1.3. After two, a third round did so in 8 of 50 others, by 0.47 eV on average (23% of those formation energies) and up to 1.0. A state with fewer than two unpaired electrons had our DFT code's light search for lower electronic states, and its standard one lowered none of 180 such states. In 139 defects, VASP's r²SCAN levels on the same structures differed by 0.02 eV on average (0.8% of the first layer's HSE06 gap).", "notes": ["A cell of twice the area moves HSE06's energy of charge +1 by -0.18 eV, so the values aren't converged to better than that.", "In a cell of twice the area, charge +1 relaxed to other bonds, which is part of its change there.", "None of the other charges that were tried gave HSE06 a deep level in that range. This cell can't show a shallow level.", "The defect may have further levels in its own layer's wider gap, since a charge whose orbital lies in the bands of amorphous InGa₃Zn₂O₈ can't be kept on it here.", "In HSE06 the valence band of amorphous HfO₂ reaches into the gap of amorphous InGa₃Zn₂O₈, to 0.08 eV, so a level or a Fermi level under that lies in that band."], "conventions": "Edges, levels and orbitals count from each functional's own valence edge of amorphous InGa₃Zn₂O₈, where that layer comes nearest to the defect. A formation energy has the Fermi level there, and exchanges atoms with bcc Li. A solid element has its r²SCAN structure, a dense k-mesh, and no spin unless it's Cr, Mn, Fe, Co or Ni. A hybrid's energy for a metal is a doubtful zero, as the program often warned there of an unstable state, and its search lowered Co and Ni by 0.1 to 0.3 eV an atom. Atoms keep their numbers in the clean stack. The near atoms' places count from the defect's centre, with z across the layers. Each is at its periodic image nearest that, so a bond may cross the cell's edge. An IAO charge is an atom's charge in our DFT code's intrinsic atomic orbitals.", "band_edges_eV": {"HSE06": {"amorphous InGa₃Zn₂O₈": {"valence": 0.0, "conduction": 2.86}, "amorphous HfO₂": {"valence": 0.08, "conduction": 5.63}}, "HISS": {"amorphous InGa₃Zn₂O₈": {"valence": 0.0, "conduction": 3.81}, "amorphous HfO₂": {"valence": 0.14, "conduction": 6.5}}, "TASK": {"amorphous InGa₃Zn₂O₈": {"valence": 0.0, "conduction": 2.71}, "amorphous HfO₂": {"valence": -0.07, "conduction": 5.25}}, "r²SCAN": {"amorphous InGa₃Zn₂O₈": {"valence": 0.0, "conduction": 1.71}, "amorphous HfO₂": {"valence": -0.06, "conduction": 4.39}}}, "lowest held charges as the Fermi level rises through the gap of amorphous InGa₃Zn₂O₈": {"HSE06": ["+1"], "HISS": ["+1"], "TASK": ["+1"], "r²SCAN": ["+1"]}, "charge_states": [{"charge": "+1", "formation_energy_eV": {"HSE06": -4.38, "HISS": -5.11, "r²SCAN": -3.57}, "in_HSE06": {"net_spin_moment_mu_B": 0, "atoms": [{"atom": "Li261", "bonds_angstrom": {"O219": 1.794, "O106": 1.803, "O100": 1.903, "O125": 2.291}, "bond_angles_degrees": [85.8, 98.7, 99.7, 118.3, 121.1, 130.6], "iao_charge": 0.73}], "new_bonds_angstrom": {"O100–Li261": 1.9, "O106–Li261": 1.8, "O125–Li261": 2.29, "O219–Li261": 1.79}, "largest_move_of_a_host_atom_angstrom": {"within 5 Å": 0.21, "beyond": 0.18}, "included_correction_for_periodic_images_eV": 0.05, "near_atoms_angstrom": {"Li261": [0.0, 0.0, 0.0], "O219": [-0.74, 1.45, -0.75], "O106": [-0.7, -1.64, -0.27], "O100": [1.82, -0.39, -0.39], "O125": [-1.14, -0.03, 1.99], "Hf151": [1.36, -2.34, 0.05], "Hf162": [-2.51, 0.93, 0.76], "O258": [2.02, 2.13, -0.58], "O225": [1.19, 2.12, 1.82], "Hf145": [0.18, 3.08, 0.18], "Hf150": [2.84, 0.84, 0.97], "Hf158": [2.14, 0.99, -2.2], "O204": [-1.49, 2.63, 1.3], "O194": [0.45, 0.71, -3.23], "Hf155": [-1.92, -2.39, 1.39], "O192": [0.18, -2.99, 1.72], "O61": [2.25, 0.01, 2.66]}}, "change of HSE06's formation energy in a cell of twice the area, eV": -0.18, "higher_forms_without_the_electronic_search": {"r²SCAN": [{"eV_higher": 0.75, "net_spin_moment_mu_B": 0, "new_bonds_angstrom": {"In32–Li261": 2.7, "O61–Li261": 1.92, "O67–Hf155": 2.66, "O125–Li261": 1.84, "O192–Li261": 1.93}, "broken_bonds_angstrom": {"O67–Hf145": 3.45, "O125–Hf155": 3.04}}]}}], "charges_tried_and_not_held": {"HSE06": {"0": "an electron lay in the stack's own empty states, wholly or in part"}, "r²SCAN": {"0": "an electron lay in the stack's own empty states, wholly or in part"}}, "agreement_of_the_functionals": {"formation_energies_of_one_sign": "1 of 1"}, "run_times": ["r²SCAN relaxation in our DFT code (260 atoms): 227 s on 16 vCPUs (AMD EPYC).", "search of the defect's forms with the learned potential PET-MAD, 2 runs (261 atoms): 457 to 502 s each on 16 vCPUs (AMD EPYC).", "r²SCAN single point with a search for lower states in our DFT code (260 atoms): 201 s on 32 vCPUs (AMD EPYC).", "r²SCAN rough single points on the proposed forms in our DFT code, 3 runs (261 atoms): 64 to 283 s each on 16 vCPUs (AMD EPYC 9755).", "r²SCAN relaxation in our DFT code, 8 runs (261 atoms): 19 to 27 s each on one H100.", "relaxations with a learned potential, and not DFT, 2 runs (261 atoms): 16 to 17 s each on one shared H100.", "r²SCAN single point with a search for lower states in our DFT code (261 atoms): 22 s on one H100.", "HSE06 relaxation in our DFT code (260 atoms): 405 s on 32 vCPUs (AMD EPYC).", "HSE06 single point with a search for lower states in our DFT code (260 atoms): 1,134 s on 32 vCPUs (AMD EPYC).", "HSE06 relaxation in our DFT code, 3 runs (261 to 521 atoms): 37 to 95 s each on one H100.", "HSE06 single point with a search for lower states in our DFT code (261 atoms): 72 s on one H100.", "HISS single point with a search for lower states in our DFT code (261 atoms): 85 s on one H100.", "HISS single point with a search for lower states in our DFT code (260 atoms): 1,857 s on 32 vCPUs (Intel Xeon).", "TASK single point with a search for lower states in our DFT code (261 atoms): 20 s on one H100.", "TASK single point with a search for lower states in our DFT code (260 atoms): 219 s on 32 vCPUs (AMD EPYC).", "HSE06 relaxation in our DFT code (520 atoms): 54 s on one H200."]}